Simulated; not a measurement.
{"formula": "HgCdS2", "space_group": "I-42d", "property": "spin–orbit splittings at the band edges", "method": {"name": "r²SCAN with spin–orbit coupling", "program": "dft", "known_error": "In our tests on 11 semiconductors with no atom heavier than tellurium, r²SCAN's split-off energies were typically 5% under the measured ones (in Carrier and Wei, arXiv:cond-mat/0403409), while its gaps are usually too narrow, and its spin splittings have had only one test against measurement (Sakano et al., arXiv:1205.3005)."}, "notes": ["The bands, and so the gap, were made self-consistent with spin–orbit coupling, with no atom moved.", "The remaining notes are on the crystal's structure and ground state.", "Without spin–orbit coupling, a narrow gap in r²SCAN+rVV10 of a compound of Sb, Te, Hg or Tl can be too wide as well as too narrow."], "caution": "Some of these results are doubtful; see the notes after them.", "structure": {"cell": {"a": 5.866, "c": 11.767}, "sites": [["Hg", "4a", 0, 0, 0], ["Cd", "4b", 0, 0, 0.5], ["S", "8d", 0.2535, 0.25, 0.125]], "relaxed_in": "r²SCAN+rVV10", "starting_structure": "a calculated one from the Alexandria database"}, "values": {"r²SCAN_gap_without_the_coupling_eV": 0.67, "r²SCAN_gap_with_the_coupling_eV": 0.64, "valence_top_at": "Γ", "conduction_bottom_at": "Γ", "valence_spin_splitting_meV": 0, "valence_spin_splitting_coefficient_α_eV_Å": "under 0.05", "conduction_spin_splitting_meV": 0, "conduction_spin_splitting_coefficient_α_eV_Å": 0.05}, "ground_state": {"method": "r²SCAN+rVV10", "program": "dft", "energy_above_hull_meV_per_atom": 26, "magnetic_order": "none"}, "notes_on_the_results": {"notes": ["r²SCAN's gap with the coupling, 0.64 eV, is well under HSE06's with spin–orbit coupling, 1.24, which can make the spin splittings many times too large.", "Without the coupling, the valence edge at Γ has three levels within 2.9 meV. With it, the second pair of levels there lies 36 meV lower than the first, and the third 39 meV lower. The closest fit to one threefold level has a split-off energy of 37 meV, with the reverse of the coupling's sign in p orbitals. That doesn't count as a value, since unrelated levels can fit so small an energy by chance.", "Without the coupling, the conduction edge isn't a threefold level that lies clear of the other bands, so it gets no split-off energy.", "Spins at the valence edge: the band's two branches lie within 1 meV of each other. Near Γ they have no splitting that is linear in k, or one with a coefficient under 0.05 eV Å. The fit gives about 0.029, which is too small to be resolved here.", "Spins at the conduction edge: the band's two branches lie within 1 meV of each other. Near Γ they part by 2αk, with a linear coefficient α of 0.05 eV Å across [0 0 1] and next to nothing along it. The spins turn the opposite way to k as k goes round the point, in Dresselhaus's pattern. Their component along any one axis makes up at most 50% of their squared length, with each direction of k weighted by its splitting squared. Rashba's pattern makes up 0% of the spins' squared length, with the same weights."]}, "run_times": {"this_property": ["r²SCAN single point, 2 runs (8 atoms): 7 s (75 k-points) and 14 s (200 k-points) on 4 vCPUs (AMD EPYC).", "r²SCAN single point with band energies, 2 runs (8 atoms, 147 k-points): 13 s (bands at 3 k-points) and 24 s (bands at 70 k-points) on 4 vCPUs (AMD EPYC).", "r²SCAN+SOC single point with band energies (8 atoms, 75 k-points, with a search for the band edges over many further k-points): 25 s on 16 vCPUs (AMD EPYC).", "Together these used 11 vCPU-minutes."]}}